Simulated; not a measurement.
{"formula": "TlSb5S8", "space_group": "Pc", "property": "orbital make-up of the electronic states", "method": {"name": "r²SCAN+rVV10, with Löwdin's projections of the states", "program": "our DFT code", "known_error": "In our tests on 61 crystals, our DFT code and VASP agreed within 0.05 eV on a centre and 1 point on a share nine times in ten, but another choice of orbitals often changes a share by 10 to 60% of itself, and typically moves a centre by 0.1 eV, or by 0.3 for an early metal's d and 0.7 for a metal's p."}, "notes": ["Our DFT code projects the states on free atoms' orbitals, made orthogonal by Löwdin's method, and our own script averages over energy, so counts and shares are approximate.", "A shell's centre is the mean energy of the middle 80% of its filled states, over all its element's atoms, and its marks are the means around their 10% and 90% points. Its count includes its share of the bonds, so a formally empty shell has one too.", "Energies are from the valence-band top, and states are counted down to −17 eV. A shell may have gaps between its marks, so its centre is a mean and needn't be a level. Weight in a distant band can pull a mark far out, and the centre too.", "The shares of the highest filled and the lowest empty state are means over any states that are degenerate with them. Those within 0.3 eV can differ, since a flatter band nearby can outweigh that state.", "The rest of the states lies in shells that aren't named, such as most elements' outer s, or in no orbital, as between the atoms.", "These states are calculated without spin–orbit coupling, which would split Sb 5p and Tl 6p.", "The remaining notes are on the crystal's structure and ground state.", "The gap in r²SCAN+rVV10 is typically 20 to 30% too narrow, by our tests."], "values": {"filled_shells": {"Tl 6s": {"electrons_per_atom": 2.0, "centre_eV": -3.87, "lower_mark_eV": -5.5, "upper_mark_eV": -0.6}, "Tl 6p": {"electrons_per_atom": 0.9, "centre_eV": null, "lower_mark_eV": null, "upper_mark_eV": -1.0}, "Sb 5s": {"electrons_per_atom": 1.8, "centre_eV": -8.13, "lower_mark_eV": -13.6, "upper_mark_eV": -1.3}, "Sb 5p": {"electrons_per_atom": 2.4, "centre_eV": null, "lower_mark_eV": null, "upper_mark_eV": -1.3}, "S 3p": {"electrons_per_atom": 4.6, "centre_eV": -2.46, "lower_mark_eV": -5.9, "upper_mark_eV": -0.6}}, "shares_within_0.3_eV_of_the_valence_band_top_percent": {"S 3p": 72, "Sb 5s": 12, "Sb 5p": 9, "Tl 6s": 3, "Tl 6p": 1, "the rest": 3}, "shares_within_0.3_eV_of_the_conduction_band_bottom_percent": {"Sb 5p": 55, "S 3p": 23, "Sb 5s": 5, "Tl 6p": 4, "the rest": 13}, "shares_of_the_highest_filled_state_percent": {"S 3p": 73, "Sb 5s": 13, "Sb 5p": 9, "Tl 6s": 3, "the rest": 2}, "shares_of_the_lowest_empty_state_percent": {"Sb 5p": 57, "S 3p": 20, "Tl 6p": 5, "Sb 5s": 4, "the rest": 14}}, "structure": {"cell": {"a": 8.149, "b": 19.4, "c": 12.056, "beta": 131.02}, "sites": [["Tl", "2a", 0, 0.0531, 0], ["Tl", "2a", 0.0728, 0.4443, 0.2708], ["Sb", "2a", 0.0457, 0.1288, 0.7315], ["Sb", "2a", 0.2502, 0.2629, 0.2508], ["Sb", "2a", 0.2727, 0.2273, 0.5576], ["Sb", "2a", 0.4415, 0.3708, 0.0555], ["Sb", "2a", 0.478, 0.0445, 0.4639], ["Sb", "2a", 0.4976, 0.4563, 0.7179], ["Sb", "2a", 0.6686, 0.1509, 0.2942], ["Sb", "2a", 0.6708, 0.2135, 0.998], ["Sb", "2a", 0.867, 0.2878, 0.8101], ["Sb", "2a", 0.9052, 0.3518, 0.5303], ["S", "2a", 0.0287, 0.1596, 0.211], ["S", "2a", 0.0552, 0.4016, 0.8526], ["S", "2a", 0.0706, 0.1104, 0.5408], ["S", "2a", 0.0919, 0.4608, 0.5533], ["S", "2a", 0.2408, 0.2778, 0.7293], ["S", "2a", 0.2922, 0.2262, 0.079], ["S", "2a", 0.4089, 0.0833, 0.9522], ["S", "2a", 0.4684, 0.4032, 0.2624], ["S", "2a", 0.5088, 0.0347, 0.2765], ["S", "2a", 0.5067, 0.3422, 0.6004], ["S", "2a", 0.547, 0.4936, 0.0523], ["S", "2a", 0.6188, 0.1968, 0.461], ["S", "2a", 0.6456, 0.1659, 0.8009], ["S", "2a", 0.8491, 0.323, 1.0017], ["S", "2a", 0.8614, 0.0151, 0.6803], ["S", "2a", 0.9048, 0.2928, 0.3499]], "relaxed_in": "r²SCAN+rVV10", "starting_structure": "a measured one from the Crystallography Open Database"}, "ground_state": {"method": "r²SCAN+rVV10", "program": "our DFT code", "energy_above_hull_meV_per_atom": 0, "magnetic_order": "none"}, "notes_on_the_results": {"notes": ["Part of Tl 6p lies far down, among the s bands, which pull its lower mark down to −13.6 eV, and can pull its centre too, which comes out at −4.65 eV, so neither is given as a value.", "Part of Sb 5p lies far down, among the s bands, which pull its lower mark down to −12.1 eV, and can pull its centre too, which comes out at −4.22 eV, so neither is given as a value."]}, "run_times": {"this_property": ["Our DFT code, r²SCAN+rVV10 single point with density of states (56 atoms, 3×3×3 k-mesh, 126-point k-mesh for the density of states): 28 min on 16 vCPUs (Intel Xeon)."]}}